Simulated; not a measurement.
{"material": "amorphous SiO₂", "defect": "interstitial Ca", "method": "These results are calculated by density functional theory, in the hybrid HSE06 unless a key names another functional. The film is modelled by 6 periodic cells, with no surface, which were chosen from 12 for a low energy, a wide gap and few dangling bonds. First the learned potential PET-MAD-S 1.6 quenched them from the melt at about 80 K/ps, with springs to keep hot anions from pairing. r²SCAN then aged each by keeping whichever of over 100 local disturbances lowered it, and r²SCAN+rVV10 relaxed it to zero stress. Plain r²SCAN then relaxed its atoms once more. Each site is a random hollow of a cell. The film only relaxes about the defect, and isn't melted or annealed with it, so an impurity that was there during growth may be bonded otherwise. The search can move the defect by a bond or more, and to another place at each charge. Our plane-wave PAW DFT code relaxed each charge at fixed volume and spin, first in r²SCAN (500 eV) from distorted starts and from the neighbouring charges' structures, and then in HSE06 (450 eV) from the best of those, at the k-point (¼, ¼, ¼), with Γ too for the band edges. Spin–orbit coupling and zero-point motion are left out. Charged cells have Kumagai and Oba's correction, and vertical levels that of Gake et al., both in our own code, with the film's dielectric constants from perturbation theory in r²SCAN, at Γ in one to three of its cells.", "known_error": "In our tests, mostly on vacancies, H and main-group guests in oxides and nitrides, a site's thermodynamic level in HSE06 moved by 0.05 eV in VASP at the same structures (root mean square), by 0.2 in a cell four times as large, and by 0.2 with 60% more starts, which moved a mean of six sites by 0.1. Most hardly moved, and a few by 1 eV or more. Those starts moved HSE06's vertical levels by 0.4 eV, and formation energies in both HSE06 and r²SCAN by 0.2, apart from two sites in Si₃N₄. Where we compared them, HSE06's gaps of such cells lay from about 1.5 eV under measured ones (SiO₂ and AlN) to about 1 over (Nb₂O₅), so whether a level near an edge is in a real film's gap isn't settled.", "check_against_measurements": "In HSE06, eleven vertical levels in amorphous oxides were 0.9 eV from measured absorption, photoemission and detrapping energies (root mean square), which misses our bar of 0.6, though an absorption also has the attraction that these leave out. The error in a change was 1.2 eV, against 2.1 for predicting none. HSE06's thermodynamic levels in two silicate glasses failed against redox potentials in melts: under 80% of pairs were in order, and changes were worse than predicting none. A melt compensates each charge and these cells don't, and the errors follow the defect's charge, by about 1 eV for each unit.", "warnings": ["Some of these results are doubtful; see the notes after them."], "definitions": "A level is the Fermi level at which two relaxed charges are equal in energy, whatever barrier lies between them. A vertical level keeps the atoms of its first charge, and has no attraction between electron and hole. Each method's edges are its own highest filled and lowest empty levels of the same cell with nothing added. They can be tail states, and they and the film's own traps can lie on the miscoordinated atoms that a fast quench leaves. U is the level at which a charge gains an electron less that at which it loses one. It is given only at sites where every carrier is on or beside the defect, and the spin on the Ca changes in both steps with no bond between anions made or broken, so its mean needn't be the difference of the mean levels. A carrier counts as spread if under about half of it lies in a sphere of 15 atoms' volume. So small a cell can't hold a shallow, hydrogen-like state. A state with no unpaired electron is spin-restricted. Each method has its own state of each charge, which is the lowest that it found, except that one with a spread carrier has to be 0.7 eV lower to count, and one with a carrier trapped elsewhere 0.5 eV. Charges that weren't tried can be lower, as the film itself can trap further carriers. A bond is any contact within 0.45 Å of the covalent radii's sum that no third atom bridges at over 80°. Formation energies have the Fermi level at the method's own valence edge, and exchange atoms with fcc Ca. They leave out what the glass itself gained, where undoing the defect shows a gain. If the Ca held all the change, its formal valence would be the charge. An atom's spin or share is that in its Voronoi cell.", "charges_tried": ["+2", "+1", "0"], "site": "1 of 6", "place_angstrom": [3.68, 2.19, 10.21], "the_host_cells_atoms_by_number_of_bonds_in_r2scan": {"O": {"2": 72}, "Si": {"4": 36}}, "structure_before_relaxing_made_from_the_r2scan_host": {"lattice_angstrom": [[11.376, -0.183, 0.083], [-0.183, 11.779, 0.377], [0.083, 0.377, 11.96]], "positions_angstrom": {"O1": [1.97, 9.82, 11.91], "O2": [2.3, 9.64, 4.19], "O3": [10.48, 2.21, 10.49], "O4": [1.3, 4.61, 3.98], "O5": [5.87, 3.27, 6.01], "O6": [4.55, 8.43, 3.78], "O7": [4.61, 11.02, 4.01], "O8": [11.03, 9.3, 10.87], "O9": [1.16, 7.24, 3.78], "O10": [1.61, 10.75, 9.49], "O11": [3.93, 6.27, 11.7], "O12": [4.97, 10.13, 6.44], "O13": [10.45, 5.49, 7.13], "O14": [9.49, 6.19, 12.12], "O15": [6.29, 6.56, 4.25], "O16": [8.74, 8.62, 4.32], "O17": [3.85, 6.69, 9.14], "O18": [0.23, 9.35, 2.57], "O19": [5.28, 1.68, 1.22], "O20": [6.49, 10.69, 10.13], "O21": [9.2, 9.83, 6.56], "O22": [8.81, 4.47, 2.39], "O23": [4.32, 10.02, 8.95], "O24": [0.41, 2.1, 4.07], "O25": [6.4, 5.69, 6.76], "O26": [2.71, 11.08, 7.15], "O27": [5.01, 6.68, 1.91], "O28": [6.47, 3.86, 8.61], "O29": [10.86, 10.85, 0.69], "O30": [0.01, 9.15, 5.22], "O31": [6.12, 5.9, 10.27], "O32": [1.33, 6.48, 8.06], "O33": [1.57, 1.25, 7.79], "O34": [4.58, 4.18, 1.63], "O35": [8.68, 10.7, 11.4], "O36": [2.53, 0.57, 12.23], "O37": [7.26, 2.81, 3.79], "O38": [0.4, 1.68, 1.44], "O39": [8.39, 0.94, 9.36], "O40": [8.34, 3.88, 6.79], "O41": [9.13, 7.06, 2.36], "O42": [0.98, 3.34, 6.29], "O43": [11.14, 4.56, 11.08], "O44": [3.51, 9.99, 1.9], "O45": [5.22, 8.38, 10.73], "O46": [10.27, 3.97, 5.01], "O47": [10.62, 11.44, 3.35], "O48": [2.98, 8.46, 7.41], "O49": [6.85, 8.41, 2.46], "O50": [8.49, 4.7, 10.19], "O51": [8.59, 6.02, 5.35], "O52": [1.84, 8.19, 9.87], "O53": [10.85, 8.11, 7.69], "O54": [10.34, 6.46, 9.56], "O55": [6.0, 0.86, 5.24], "O56": [10.48, 1.89, 7.87], "O57": [2.49, 5.82, 1.98], "O58": [6.36, 3.37, 11.1], "O59": [7.77, 2.43, 1.17], "O60": [2.82, 2.29, 1.79], "O61": [9.56, 1.97, 2.91], "O62": [0.11, 10.85, 7.28], "O63": [9.08, 9.69, 2.03], "O64": [10.58, 11.65, 9.97], "O65": [0.95, 3.55, 8.92], "O66": [7.04, 0.82, 11.59], "O67": [11.23, 5.51, 2.11], "O68": [4.67, 2.54, 3.69], "O69": [4.29, 10.86, 11.42], "O70": [7.08, 10.49, 5.05], "O71": [1.66, 2.88, 11.32], "O72": [7.17, 8.11, 6.27], "Si73": [8.43, 8.43, 2.76], "Si74": [10.99, 1.27, 2.9], "Si75": [2.52, 7.44, 8.6], "Si76": [9.83, 5.47, 10.72], "Si77": [10.29, 10.69, 11.25], "Si78": [1.83, 1.63, 0.7], "Si79": [5.08, 9.95, 10.34], "Si80": [6.75, 4.14, 7.05], "Si81": [5.96, 2.37, 4.67], "Si82": [9.43, 4.84, 6.08], "Si83": [3.73, 9.78, 3.46], "Si84": [5.6, 11.08, 5.29], "Si85": [8.33, 2.94, 2.59], "Si86": [7.11, 6.62, 5.65], "Si87": [11.09, 6.58, 8.14], "Si88": [2.96, 10.51, 0.49], "Si89": [1.41, 11.43, 8.04], "Si90": [4.35, 2.66, 2.11], "Si91": [10.75, 9.39, 6.72], "Si92": [0.4, 3.38, 10.44], "Si93": [3.75, 9.9, 7.46], "Si94": [4.8, 6.82, 10.46], "Si95": [0.4, 3.55, 4.8], "Si96": [1.25, 9.54, 10.5], "Si97": [0.92, 8.83, 3.95], "Si98": [9.98, 1.26, 9.28], "Si99": [6.57, 1.88, 0.26], "Si100": [9.66, 5.68, 1.75], "Si101": [1.19, 5.85, 2.94], "Si102": [0.66, 2.57, 7.66], "Si103": [8.03, 9.31, 5.59], "Si104": [5.67, 7.51, 3.1], "Si105": [7.53, 11.69, 10.82], "Si106": [10.56, 10.31, 2.19], "Si107": [3.94, 5.63, 1.33], "Si108": [6.88, 4.48, 10.05], "Ca109": [3.68, 2.19, 10.21]}}, "gap_in_hse06_ev": 7.56, "gap_in_r2scan_ev": 6.42, "levels": [{"charges": "+2/+1", "above_valence_edge_in_hse06_ev": 5.61, "below_conduction_edge_in_hse06_ev": 1.95, "above_valence_edge_in_r2scan_ev": 4.65, "notes_on_hse06": ["Here the spin changes on the atoms beside the Ca, and hardly on the Ca itself."]}, {"charges": "+1/0", "above_valence_edge_in_hse06_ev": 4.78, "below_conduction_edge_in_hse06_ev": 2.78, "above_valence_edge_in_r2scan_ev": 4.03, "notes_on_hse06": ["Here the spin changes on the atoms beside the Ca, and hardly on the Ca itself."]}, {"charges": "+2/0", "above_valence_edge_in_hse06_ev": 5.19, "below_conduction_edge_in_hse06_ev": 2.37, "above_valence_edge_in_r2scan_ev": 4.34}], "vertical_levels": [{"from_charge": "+2", "to_charge": "+1", "above_valence_edge_in_hse06_ev": 6.39, "below_conduction_edge_in_hse06_ev": 1.17}, {"from_charge": "+1", "to_charge": "+2", "above_valence_edge_in_hse06_ev": 2.09, "below_conduction_edge_in_hse06_ev": 5.47}, {"from_charge": "+1", "to_charge": "0", "above_valence_edge_in_hse06_ev": 6.86, "below_conduction_edge_in_hse06_ev": 0.7}, {"from_charge": "0", "to_charge": "+1", "above_valence_edge_in_hse06_ev": 1.85, "below_conduction_edge_in_hse06_ev": 5.71}], "states_in_hse06": [{"charge": "+2", "unpaired_electrons": 0, "lowest_of_the_charges_tried_at_fermi_levels": "below 5.19 eV", "formation_energy_in_r2scan_ev": -8.38, "correction_included_in_hse06_ev": 2.02, "bonds_of_the_added_Ca": "O at 2.39, O at 2.43, O at 2.44, O at 2.45, O at 2.47 Å", "unpaired_electrons_tried_in_either_method": [0], "starts": {"HSE06": 1, "r²SCAN": 10}, "largest_force_ev_per_angstrom": 0.018, "relaxed_positions_of_atoms_that_moved_over_0.15_angstrom": {"O6": [4.48, 8.46, 3.62], "O10": [1.6, 10.68, 9.33], "O11": [3.78, 6.32, 11.71], "O22": [9.0, 4.36, 2.33], "O36": [2.5, 0.64, 12.05], "O43": [11.21, 4.67, 10.96], "O44": [3.38, 10.15, 1.91], "O67": [11.33, 5.64, 1.94], "O71": [1.63, 3.05, 11.42], "Ca109": [1.34, 6.49, 11.74]}}, {"charge": "+1", "unpaired_electrons": 1, "carriers": "on or beside the defect", "formation_energy_in_r2scan_ev": -3.73, "correction_included_in_hse06_ev": 0.64, "bonds_of_the_added_Ca": "O at 2.20, O at 2.42, O at 2.43, O at 2.48, O at 2.51, O at 2.60 Å", "atoms_with_most_spin": [{"atom": "Si92", "spin": 0.57, "from_the_added_atom_angstrom": 2.8, "bonds": "O at 1.68, O at 1.69, O at 1.74, O at 1.93 Å"}, {"atom": "O71", "spin": 0.13, "from_the_added_atom_angstrom": 2.2, "bonds": "Si at 1.63, Si at 1.93, Ca at 2.20 Å"}, {"atom": "O3", "spin": 0.11, "from_the_added_atom_angstrom": 4.3, "bonds": "Si at 1.61, Si at 1.69 Å"}], "other_minima": [{"uncorrected_energy_over_this_in_hse06_ev": 0.22, "unpaired_electrons": 1}], "unpaired_electrons_tried_in_either_method": [1], "starts": {"HSE06": 2, "r²SCAN": 19}, "largest_force_ev_per_angstrom": 0.015, "relaxed_positions_of_atoms_that_moved_over_0.15_angstrom": {"O3": [9.88, 2.45, 10.16], "O6": [4.53, 8.47, 3.52], "O11": [3.81, 6.11, 11.7], "O17": [3.67, 6.61, 9.25], "O20": [6.48, 10.52, 10.2], "O36": [2.49, 0.72, 12.03], "O39": [8.27, 0.67, 9.06], "O44": [3.38, 10.26, 1.91], "O45": [5.02, 8.36, 10.81], "O50": [8.42, 4.85, 10.15], "O56": [10.45, 1.77, 7.72], "O64": [10.58, 11.86, 10.06], "O65": [0.85, 3.33, 9.06], "O66": [7.04, 0.89, 11.4], "O71": [1.78, 3.22, 11.45], "Si88": [2.9, 10.66, 0.44], "Si92": [0.07, 3.02, 10.59], "Si98": [9.78, 1.25, 9.1], "Ca109": [2.01, 5.08, 10.29]}}, {"charge": "0", "unpaired_electrons": 0, "carriers": "on or beside the defect", "lowest_of_the_charges_tried_at_fermi_levels": "above 5.19 eV", "formation_energy_in_r2scan_ev": 0.3, "bonds_of_the_added_Ca": "O at 2.32, O at 2.40, O at 2.46, O at 2.76, Si at 2.94 Å", "other_minima": [{"uncorrected_energy_over_this_in_hse06_ev": 0.34, "unpaired_electrons": 0}], "unpaired_electrons_tried_in_either_method": [0, 2], "starts": {"HSE06": 2, "r²SCAN": 30}, "largest_force_ev_per_angstrom": 0.038, "relaxed_positions_of_atoms_that_moved_over_0.15_angstrom": {"O2": [2.39, 9.48, 4.43], "O3": [10.33, 2.19, 10.45], "O4": [1.53, 4.65, 3.89], "O5": [5.94, 3.11, 5.92], "O6": [4.56, 8.23, 3.78], "O7": [4.71, 10.8, 4.1], "O8": [10.99, 9.25, 11.01], "O10": [1.38, 10.85, 9.42], "O12": [4.97, 10.4, 6.66], "O13": [10.49, 6.23, 6.76], "O14": [9.61, 6.3, 12.04], "O15": [6.41, 6.4, 4.28], "O16": [8.75, 8.21, 4.54], "O17": [3.68, 6.56, 9.14], "O18": [0.31, 9.43, 2.78], "O19": [5.25, 1.79, 1.08], "O20": [6.49, 10.5, 10.3], "O21": [9.15, 9.54, 6.74], "O22": [8.88, 4.52, 2.25], "O23": [4.18, 10.32, 9.14], "O24": [0.39, 2.27, 4.03], "O25": [5.7, 5.58, 6.66], "O26": [2.61, 11.28, 7.24], "O27": [5.18, 6.65, 1.86], "O28": [6.7, 3.91, 8.37], "O29": [10.8, 10.76, 0.9], "O30": [0.02, 9.08, 5.38], "O31": [6.05, 5.81, 10.11], "O33": [1.26, 1.49, 7.67], "O34": [4.56, 4.23, 1.79], "O35": [8.6, 10.56, 11.68], "O37": [7.25, 2.88, 3.63], "O39": [8.28, 0.73, 9.52], "O40": [10.15, 3.73, 7.3], "O41": [9.3, 7.11, 2.31], "O44": [3.32, 9.93, 2.06], "O45": [5.07, 8.29, 10.58], "O46": [10.47, 4.35, 4.85], "O47": [10.69, 11.56, 3.5], "O48": [3.07, 8.65, 7.54], "O49": [6.94, 8.34, 2.6], "O51": [8.24, 5.27, 5.91], "O53": [11.15, 8.41, 8.02], "O54": [10.41, 6.38, 9.45], "O55": [6.32, 0.74, 4.98], "O56": [10.23, 1.47, 7.89], "O57": [2.58, 6.03, 1.96], "O58": [6.42, 3.27, 10.88], "O59": [7.77, 2.51, 1.04], "O62": [-0.01, 11.06, 7.15], "O63": [9.09, 9.74, 2.49], "O64": [10.47, 11.56, 10.24], "O65": [0.72, 3.57, 8.85], "O66": [6.97, 0.74, 11.71], "O68": [4.69, 2.35, 3.63], "O69": [4.37, 10.71, 11.69], "O70": [7.05, 10.08, 5.25], "O71": [1.57, 2.78, 11.21], "O72": [7.21, 7.69, 6.49], "Si73": [8.51, 8.33, 2.96], "Si75": [2.52, 7.6, 8.64], "Si77": [10.2, 10.59, 11.49], "Si80": [5.45, 4.02, 7.23], "Si81": [6.05, 2.29, 4.56], "Si82": [9.76, 4.86, 6.23], "Si83": [3.75, 9.62, 3.57], "Si84": [5.72, 10.98, 5.35], "Si86": [6.91, 6.22, 5.83], "Si87": [11.15, 6.81, 8.1], "Si89": [1.23, 11.68, 8.0], "Si92": [0.26, 3.32, 10.41], "Si93": [3.71, 10.17, 7.62], "Si95": [0.5, 3.72, 4.71], "Si97": [0.96, 8.8, 4.12], "Si98": [9.84, 1.08, 9.38], "Si102": [0.04, 2.77, 7.51], "Si103": [8.02, 8.91, 5.8], "Si104": [5.77, 7.37, 3.16], "Si105": [7.47, 11.53, 11.02], "Si106": [10.58, 10.34, 2.44], "Si108": [6.92, 4.43, 9.87], "Ca109": [2.59, 4.42, 7.78]}}], "notes_on_the_results": {"warnings": ["HSE06 often shares a hole between two O in silica, as at five of our six sites of Al there, where spin resonance finds it on one."]}}